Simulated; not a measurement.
{"formula": "Sn(SO3)2", "space_group": "P2_1/c", "property": "lattice thermal conductivity", "of": {"temperature_K": 600}, "method": {"name": "the phonons' Boltzmann equation by relaxation times, with three-phonon and isotope scattering, and wave-like tunnelling between branches, on forces from r²SCAN", "program": "The DFT code and phono3py 4.13, with our own scripts for the force constants", "known_error": "In our tests near 300 K, some in PBEsol, crystals that were too anharmonic for this method or had imaginary modes came out at 0.3 to 4 times the measured value."}, "notes": ["The crystal is taken as perfectly ordered, and any mixing of its elements on one kind of site, as in a solid solution, would usually lower the conductivity, and greatly if their masses differ widely.", "An element's sites are numbered in the order in which the structure lists them.", "Wavevectors q are in the reciprocal axes of the conventional cell.", "The values leave out spin–orbit coupling.", "The remaining notes are on the crystal's structure and ground state.", "The gap in r²SCAN is typically 20 to 30% too narrow, by our tests."], "caution": "Some of these results are doubtful; see the notes after them.", "structure": {"cell": {"a": 4.734, "b": 8.421, "c": 7.083, "beta": 114}, "sites": [["Sn", "2a", 0, 0, 0], ["S", "4e", 0.3432, 0.1589, 0.7092], ["O", "4e", 0.0859, 0.0769, 0.7522], ["O", "4e", 0.2746, 0.1619, 0.2107], ["O", "4e", 0.3693, 0.6511, 0.581]], "relaxed_in": "r²SCAN", "starting_structure": "a guess, made by putting other elements into another crystal's structure, and relaxing or resizing it with learned potentials"}, "values": {"conductivity_W_per_m_K": null}, "ground_state": {"method": "r²SCAN", "program": "dft", "energy_above_hull_meV_per_atom": 53, "magnetic_order": "none"}, "notes_on_the_results": {"notes": ["The conductivity isn't settled, since the fitted force constants give imaginary phonons, among them a long sound wave of 18i cm⁻¹ at q = (1/12, 0, −1/12) (in the Brillouin zone of P2_1/c), with 58% of its kinetic energy on O (25% on O1 and 18% on O2), 26% on Sn and 16% on S, so the crystal may be unstable at 0 K in this method, though the error from the fit or the k-points can be as large in a soft mode.", "With the imaginary modes simply left out, phono3py gives 1.4 W/(m K) at 600 K, as a mean over directions, with principal values from 0.95 to 1.8. That is by relaxation times and tunnelling, and without four-phonon scattering. It may be far off, and counts as no value. In our test in DFT, five real crystals with modes of up to 110i cm⁻¹ came out at 0.3 to 1.9 times their measured conductivities.", "A separate calculation of its harmonic spectrum, by frozen waves, found no imaginary mode at its own wavevectors."]}, "run_times": {"this_property": ["Drawing of randomly displaced supercells: 2 s on 4 vCPUs (Intel Xeon).", "r²SCAN single point, 66 runs: from 5 s (54 atoms, 2×2×2 k-mesh) to 17 s (90 atoms, 2×2×2 k-mesh) on 16 vCPUs (AMD EPYC), summing to 11 min.", "r²SCAN single point, 16 runs: from 13 s (54 atoms, 4 k-points) to 21 s (90 atoms, 2 k-points) on 4 vCPUs (AMD EPYC), summing to 4.7 min.", "r²SCAN DFPT permittivity and Born charges with their ground state (18 atoms, 40 k-points, further k-points of its own for the field's response): 18 s on 16 vCPUs (AMD EPYC).", "phono3py, harmonic phonons, after a fit of force constants to given forces (18 atoms, 385 q-points): 2.4 min on 16 vCPUs (AMD EPYC).", "phono3py, phonon Boltzmann transport by relaxation times with three-phonon scattering, after a fit of force constants to given forces (18 atoms, 385 q-points): 5.3 min on 16 vCPUs (AMD EPYC).", "Together these used 5.4 vCPU-hours."]}}